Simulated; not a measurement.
{"formula": "ZrTiBi", "space_group": "I4/mmm", "property": "magnetic ground state among collinear orders", "method": {"name": "r²SCAN", "program": "dft", "known_error": "On metals with no moment on V to Ni or in an f shell in our tests, it told rightly whether a magnet has a net moment or is an antiferromagnet in 4 of 7, gave moments to 7 of 18 that have no magnetic order, and made weak magnets' moments several times too large. Its competing phases and elements may have used any of our builds. Put on one zero, their energies agreed within 0.13 meV per atom in nine of ten, but about one magnetic run in fifty ended in another state."}, "notes": ["The moments are spins alone, and a site's is that within a sphere whose radius is about 0.4 of its atom's shortest bond.", "The values with spin–orbit coupling rest on a further run, with no atom moved and the spins started along c. All the others leave it out."], "caution": "Some of these results are doubtful; see the notes after them.", "values": {"magnetic_order": "antiferromagnetic", "kind_of_order_is_decided_in_this_method": true, "net_moment_μB_per_formula_unit": 0.0, "site_moments_μB": {"Ti": [0.85, -0.85]}, "with_spin_orbit": {"sizes_of_spin_moments_μB": {"Ti": 0.86}}, "without_it_on_the_same_k_points": {"sizes_of_spin_moments_μB": {"Ti": 0.86}}, "list_of_orders": [{"order": "the ground state's order (spins opposed in half of the Ti–Ti pairs at 2.89 Å, all at 4.08 Å and all at 7.87 Å)", "energy_meV_per_magnetic_atom": -20}, {"order": "spins opposed in half of the Ti–Ti pairs at 2.89 Å, all at 4.08 Å and none at 7.87 Å", "energy_meV_per_magnetic_atom": -18.0}, {"order": "spins opposed in half of the Ti–Ti pairs at 2.89 Å, half at 4.08 Å and half at 7.87 Å (0.6 μB on Ti)", "energy_meV_per_magnetic_atom": -17.0}, {"order": "spins opposed in all of the Ti–Ti pairs at 2.89 Å, none at 4.08 Å and all at 7.87 Å (0.4 μB on Ti)", "energy_meV_per_magnetic_atom": -2.9}, {"order": "parallel spins (0.2 μB on Ti)", "energy_meV_per_magnetic_atom": 0}]}, "structure": {"cell": {"a": 4.101, "c": 15.692}, "sites": [["Zr", "4e", 0, 0, 0.1757], ["Ti", "4c", 0, 0.5, 0], ["Bi", "4e", 0, 0, 0.367]], "relaxed_in": "r²SCAN", "starting_structure": "a calculated one from the Open Quantum Materials Database"}, "ground_state": {"method": "r²SCAN", "program": "dft", "energy_above_hull_meV_per_atom": 9}, "notes_on_the_results": {"notes": ["By their coarse meshes of k-points, the list's energies can be several meV off.", "Spins are opposed in half of the Ti–Ti pairs at 2.90 Å and in all at 4.10 Å. Only some starts reach its moments, and DFT often gives such a metal moments that the real one lacks, so this one's may not be real.", "This is the lowest state found from 17 collinear starts. The list's distances and energies, per Ti, are from rougher runs with fewer k-points, on one structure close to the final one. With the two compared states relaxed and with the full k-points, this state lies 15.1 meV per Ti below parallel spins. The list leaves out further states, from +1.1 up.", "In its magnetic order, a distortion strains the crystal by up to 0.4%, which is averaged out in the structure that is given."]}}